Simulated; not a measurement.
{"formula": "UPuRuPd", "space_group": "F-43m", "property": "plasma frequency and Fermi velocity", "method": {"name": "r²SCAN", "program": "The DFT code and BoltzTraP2 26.3.1", "known_error": "In our tests on 28 metals, its plasma frequencies missed the measured ones by 13% in the median and were mostly too high, most of all in the magnets Fe and FeSn, at 1.7 and 2.6 times the measured."}, "notes": ["BoltzTraP2 interpolated the bands from 904 irreducible k-points. The sums over the Fermi surface are at 300 K, without spin–orbit coupling, averaged over magnetic domains. The plasma frequency is Drude's, unscreened. All electrons are taken to have one mean free path λ, which isn't calculated. Correlations that make electrons heavier are left out.", "In reality an actinide's 5f bands are much changed by spin–orbit coupling and by correlation, which are left out, so these figures are only a rough guide wherever those bands reach the Fermi level.", "These are the figures of the magnetic order that is given, and can change much with that order.", "The remaining notes are on the crystal's structure and ground state.", "A partly filled 5f shell has several states in r²SCAN, and a calculation can end in one that is up to 0.1 eV per atom above the lowest, with another gap and another ranking of the magnetic orders. In our tests, r²SCAN's volumes for metals with moments on plutonium ran from 6% too small to 10% too large.", "The ground state's moments on plutonium are the spins alone, without the orbital moments that spin–orbit coupling brings. The real moments on plutonium, and their order, may be quite different, and in many such metals they vanish.", "r²SCAN can give a metal moments that are too large, or that the real one lacks, and can choose the wrong order."], "caution": "The crystal's structure or ground state is in some doubt; see the notes after the results.", "values": {"plasma_frequency_eV": 1.19, "rms_fermi_velocity_1e5_m_per_s": 1.54, "resistivity_times_mean_free_path_1e-16_ohm_m2": 63.1}, "structure": {"cell": {"a": 6.523}, "sites": [["U", "4a", 0, 0, 0], ["Pu", "4c", 0.25, 0.25, 0.25], ["Ru", "4d", 0.75, 0.75, 0.75], ["Pd", "4b", 0.5, 0.5, 0.5]], "relaxed_in": "r²SCAN", "starting_structure": "a calculated one from the Open Quantum Materials Database"}, "ground_state": {"method": "r²SCAN", "program": "dft", "energy_above_hull_meV_per_atom": 97, "magnetic_order": "antiferromagnetic"}, "notes_on_the_results": {"notes": ["On their own k-mesh, these sums have 0.40 states per eV and atom at the Fermi level.", "The remaining notes are on the crystal's structure and ground state.", "DFT can miss strong correlation in the 5f bands of uranium and plutonium, so the real states at the Fermi level may be quite different.", "Spin–orbit coupling takes the ground state's density of states at the Fermi level from 0.48 to 0.57 per eV per atom."]}, "run_times": {"this_property": ["r²SCAN single point with band energies, 8 runs (8 atoms, 640 k-points, spin-polarised): from 62 s (bands at 60 k-points) to 2.7 min (bands at 320 k-points) on 16 vCPUs (Intel Xeon), summing to 15 min.", "BoltzTraP2, band interpolation and Boltzmann transport, 4 runs (8 atoms, 14 bands): from 6 s (144 irreducible k-points) to 18 s (904 irreducible k-points) on 4 vCPUs (AMD EPYC), summing to 37 s.", "Together these used 4.0 vCPU-hours."]}}